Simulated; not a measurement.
{"formula": "La5ScSe6", "space_group": "C2/m", "property": "relaxed structure and formation energy", "method": {"name": "r²SCAN+rVV10", "program": "dft"}, "notes": ["A learned potential took the relaxation's first steps, and DFT finished it. No distortion of lower symmetry was looked for, except any that an order of spins or orbitals brings, so the crystal may be unstable against one.", "The hull is built from a list of measured and predicted phases of these elements, in the same method. Most of those were relaxed by a learned potential and then loosely by DFT, which in a few left the potential's cell as it was.", "In our tests the cohesive energies of 22 transition metals missed by 0.4 eV per atom on average, and a compound carries its elements' errors in proportion.", "The states at the Fermi level are averaged over about 0.1 eV.", "A label such as La1 counts that element's sites, in the structure's order.", "The formation energy is relative to double hcp La, hcp Sc (ferromagnetic in r²SCAN+rVV10, unlike the real metal; the moments lower that metal by about 40 meV per Sc atom) and trigonal Se.", "Our list of phases has no other structure of this formula, so none was compared."], "values": {"formation_energy_eV_per_atom": -2.166, "energy_above_hull_meV_per_atom": 40, "cohesive_energy_eV_per_atom": 5.63, "band_gap_eV": 0.0, "states_at_fermi_level_per_eV_per_atom": 0.64, "unenhanced_sommerfeld_coefficient_mJ_per_K2_per_mol_of_atoms": 1.5, "density_g_per_cm3": 6.28, "volume_Å3_per_atom": 26.75, "magnetic_order": "none", "dimensions_of_bonding": 3, "is_polar": false, "nearest_neighbours_Å": {"Sc–Se": 2.81, "La–Se": 3.0}, "neighbours": {"La1": "6 Se (4 at 3.00 and 2 at 3.14 Å) [LaSe₆ octahedron, angles 83 to 97°]", "La2": "6 Se (2 at 3.00, 2 at 3.03 and 2 at 3.10 Å) [LaSe₆ octahedron, angles 82 to 95°]", "La3": "6 Se (4 at 3.00 and 2 at 3.02 Å) [LaSe₆ octahedron, angles 83 to 93°]", "Sc": "6 Se (4 at 2.81 and 2 at 2.85 Å) [ScSe₆ octahedron]", "Se1": "1 Sc at 2.85 Å and 5 La (2 at 3.02, 2 at 3.03 and 1 at 3.14 Å)", "Se2": "1 Sc at 2.81 Å and 5 La (4 at 3.00 and 1 at 3.10 Å)"}, "lowest_mixture_of_other_formulas": [{"formula": "LaSe", "space_group": "Fm-3m", "share_of_atoms": 0.833, "formation_energy_eV_per_atom": -2.274, "structure_is_from": "the Materials Project"}, {"formula": "ScSe", "space_group": "P6_3/mmc", "share_of_atoms": 0.167, "formation_energy_eV_per_atom": -1.866, "structure_is_by_analogy": true}], "energy_above_that_mixture_meV_per_atom": 40}, "structure": {"cell": {"a": 7.326, "b": 12.689, "c": 7.332, "beta": 109.63}, "sites": [["La", "2a", 0, 0, 0], ["La", "4g", 0, 0.3257, 0], ["La", "4h", 0, 0.1658, 0.5], ["Sc", "2d", 0, 0.5, 0.5], ["Se", "4i", 0.2679, 0, 0.7432], ["Se", "8j", 0.2344, 0.3432, 0.7347]], "relaxed_in": "r²SCAN+rVV10", "before_relaxation": {"source": "a calculated one from the Alexandria database", "space_group": "C2/m", "cell": {"a": 7.349, "b": 12.753, "c": 7.36, "beta": 109.7}, "sites": [["La", "2a", 0, 0, 0], ["La", "4g", 0, 0.3267, 0], ["La", "4h", 0, 0.1657, 0.5], ["Sc", "2d", 0, 0.5, 0.5], ["Se", "4i", 0.2667, 0, 0.7436], ["Se", "8j", 0.2355, 0.3423, 0.7359]]}}, "notes_on_the_results": {"notes": ["Through their 6 Se, La1 and La2 each share edges with 10 La and 2 Sc, and corners with 4 La (La–Se–La 172 to 174°) and 2 Sc. Through its 6 Se, La3 shares edges with 9 La and 3 Sc, and corners with 6 La (La–Se–La 172 to 174°). Through its 6 Se, Sc shares edges with 12 La, and corners with 6 La.", "The ScSe in the mixture lies 33 meV per atom below a measured form, which is in space group Fm-3m (COD 1537916).", "No lower state came from starting with parallel spins."], "on_the_method": {"known_error": "On compounds with a large volume per atom in our tests, it missed measured formation enthalpies by 0.06 eV per atom and volumes by 1.7% on average. Its competing phases and elements may have used any of our builds. Put on one zero, their energies agreed within 0.13 meV per atom in nine of ten, but about one magnetic run in fifty ended in another state."}}, "run_times": {"relaxation_and_ground_state": ["The learned potential PET-MAD, first guess at the structure, which DFT may not use (12 atoms): 11 s on 4 vCPUs (AMD EPYC).", "r²SCAN+rVV10 single point, 2 runs (12 atoms): 27 s (96 k-points, light settings) and 33 s (3×3×3 k-mesh, spin-polarised) on 4 vCPUs (Intel Xeon).", "r²SCAN+rVV10 single point, 3 runs (12 atoms): from 13 s (96 k-points, spin-polarised, light settings) to 29 s (288 k-points) on 16 vCPUs, summing to 58 s.", "r²SCAN+rVV10 relaxation (12 atoms, 5×5×5 k-mesh, 4 steps): 7 s on 16 vCPUs (AMD EPYC).", "r²SCAN+rVV10 single point with band energies (12 atoms, 135 k-points, bands at 241 k-points): 16 s on 16 vCPUs (AMD EPYC).", "Together these used 26 vCPU-minutes."]}}